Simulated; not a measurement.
{"formula": "BaAl2Te4", "space_group": "I422", "property": "infrared spectrum", "method": {"name": "r²SCAN+rVV10, from the harmonic vibrations at Γ and the Born charges, with the response to a field in r²SCAN", "program": "dft", "known_error": "In our tests of r²SCAN on 200 measured infrared and Raman lines of 41 crystals, half of the frequencies were within 1.6% and nine in ten within 7%, soft ones worst, but no intensity was compared with a measurement."}, "notes": ["Only a few kinds of bond are examined in naming a mode's motion, so it may also stretch others.", "The lines are at their harmonic, transverse frequencies. Stability away from Γ wasn't calculated. Intensities are areas, averaged over directions and for a mole of the formula as it's written. A relative one has the largest as 100, and is null where symmetry forbids the line. Brackets give the direction of the field that is absorbed. Only the main shares of the kinetic energy are given.", "The values leave out spin–orbit coupling.", "The remaining notes are on the crystal's structure and ground state.", "The crystal lies 9 meV per atom above another structure of this formula, a measured one (COD 1536649) in space group P4/nbm.", "The gap in r²SCAN+rVV10 is typically 20 to 30% too narrow, by our tests.", "With spin–orbit coupling a gap in r²SCAN+rVV10 is usually too narrow, so it needn't be nearer the real one than the gap without."], "structure": {"cell": {"a": 8.564, "c": 6.699}, "sites": [["Ba", "2a", 0, 0, 0], ["Al", "4c", 0, 0.5, 0], ["Te", "8j", 0.1676, 0.6676, 0.25]], "relaxed_in": "r²SCAN+rVV10", "starting_structure": "a calculated one from the Materials Project"}, "values": {"infrared_active_lines": 8, "strongest_line_cm-1": 286, "its_intensity_km_per_mol": 945, "total_intensity_km_per_mol": 1823, "highest_polar_longitudinal_frequency_cm-1": 331, "lines": [{"frequency_cm-1": 29, "symmetry": "A2 (∥ c)", "relative_intensity": 0, "raman_active": false, "kinetic_energy": "Te 57%, Ba 42%"}, {"frequency_cm-1": 71, "symmetry": "E (⊥ c)", "relative_intensity": 3, "raman_active": true, "kinetic_energy": "Te 58%, Ba 36%"}, {"frequency_cm-1": 76, "symmetry": "E (⊥ c)", "relative_intensity": 3, "raman_active": true, "kinetic_energy": "Te 79%"}, {"frequency_cm-1": 77, "symmetry": "B1", "relative_intensity": null, "raman_active": true, "kinetic_energy": "Te 100%"}, {"frequency_cm-1": 84, "symmetry": "A2 (∥ c)", "relative_intensity": 4, "raman_active": false, "kinetic_energy": "Te 60%, Ba 39%"}, {"frequency_cm-1": 110, "symmetry": "E (⊥ c)", "relative_intensity": 14, "raman_active": true, "kinetic_energy": "Te 64%, Ba 33%"}, {"frequency_cm-1": 114, "symmetry": "B2", "relative_intensity": null, "raman_active": true, "kinetic_energy": "Te 92%"}, {"frequency_cm-1": 125, "symmetry": "B1", "relative_intensity": null, "raman_active": true, "kinetic_energy": "Te 100%"}, {"frequency_cm-1": 147, "symmetry": "A1", "relative_intensity": null, "raman_active": true, "kinetic_energy": "Te 100%"}, {"frequency_cm-1": 261, "symmetry": "E (⊥ c)", "relative_intensity": 2, "raman_active": true, "kinetic_energy": "Al 87%", "motion": "stretches Al–Te"}, {"frequency_cm-1": 286, "symmetry": "A2 (∥ c)", "relative_intensity": 100, "raman_active": false, "kinetic_energy": "Al 90%", "motion": "stretches Al–Te"}, {"frequency_cm-1": 313, "symmetry": "E (⊥ c)", "relative_intensity": 66, "raman_active": true, "kinetic_energy": "Al 86%", "motion": "stretches Al–Te"}, {"frequency_cm-1": 353, "symmetry": "B2", "relative_intensity": null, "raman_active": true, "kinetic_energy": "Al 92%", "motion": "stretches Al–Te"}]}, "ground_state": {"method": "r²SCAN+rVV10", "program": "dft", "energy_above_hull_meV_per_atom": 9, "magnetic_order": "none"}, "notes_on_the_results": {"notes": ["By symmetry, the optical modes are A1 + 2B1 + 2B2, seen in Raman spectra alone; 3A2, seen in infrared spectra alone; and 5E, seen in both Raman and infrared spectra.", "The Born charges, as means over directions and each element's atoms, are 2.73 for Ba, 2.37 for Al and −1.87 for Te. A line's dipole needn't follow from the mean Born charges, since their principal values run from 1.84 to 3.33 for Al and from −2.43 to −1.26 for Te."]}, "run_times": {"this_property": ["r²SCAN+rVV10 finite-difference Γ-point phonons with their ground state (7 atoms, 4×4×4 k-mesh): 41 s on 16 vCPUs (Intel Xeon).", "r²SCAN DFPT permittivity and Born charges with their ground state (7 atoms, 4×4×4 k-mesh, further k-points of its own for the field's response): 66 s on 4 vCPUs (Intel Xeon).", "Together these used 15 vCPU-minutes."]}}